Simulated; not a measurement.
{"formula": "K2Be(C2O4)2", "space_group": "Pnma", "property": "effective masses", "method": {"name": "r²SCAN without spin–orbit coupling or phonons, as the bare bands' conductivity masses, averaged over each edge's carriers at 300 K", "program": "The DFT code and BoltzTraP2 26.3.1"}, "notes": ["A carrier's mass is the harmonic mean over directions.", "The distance to the next band is the least at one k-point, among the states within 0.1 eV of the edge.", "A density-of-states mass gives the effective density of states at 300 K, and can lie under the conductivity mass where a band isn't parabolic.", "The remaining notes are on the crystal's structure and ground state.", "The gap in r²SCAN is typically 20 to 30% too narrow, by our tests."], "caution": "Some of these results are doubtful; see the notes after them.", "values": {"electron_mass_mₑ": 19, "electron_masses_by_direction_mₑ": {"along c": 15, "along a": 19, "along b": 25}, "electron_density_of_states_mass_mₑ": 9.6, "effective_density_of_conduction_states_at_300_K_per_cm3": 7.4e+20, "conduction_bottom_at": "Γ", "distance_to_the_next_conduction_band_eV": 0.0, "hole_mass_mₑ": 14, "hole_masses_by_direction_mₑ": {"along a": 8.5, "along b": 14, "along c": 48}, "hole_density_of_states_mass_mₑ": 14, "effective_density_of_valence_states_at_300_K_per_cm3": 1.3e+21, "valence_top_at": "Γ", "distance_to_the_next_valence_band_eV": 0.0}, "structure": {"cell": {"a": 13.329, "b": 8.903, "c": 6.63}, "sites": [["K", "8d", 0.1044, 0.0019, 0.1887], ["Be", "4c", 0.2443, 0.25, 0.9221], ["C", "4c", 0.0907, 0.25, 0.7373], ["C", "4c", 0.1801, 0.25, 0.5863], ["C", "8d", 0.1436, 0.6627, 0.6775], ["O", "4c", 0.0032, 0.25, 0.6817], ["O", "4c", 0.1224, 0.25, 0.9217], ["O", "4c", 0.1681, 0.25, 0.4034], ["O", "4c", 0.2649, 0.25, 0.6807], ["O", "8d", 0.092, 0.5878, 0.7918], ["O", "8d", 0.2037, 0.6106, 0.5407]], "relaxed_in": "r²SCAN", "starting_structure": "a measured one from the Crystallography Open Database"}, "ground_state": {"method": "r²SCAN", "program": "dft", "energy_above_hull_meV_per_atom": 51, "magnetic_order": "none"}, "notes_on_the_results": {"on_the_method": {"known_error": "We have no test on bands as narrow as its electrons' and holes', whose masses depend strongly on the functional, and whose real carriers often hop as small polarons."}}, "run_times": {"this_property": ["r²SCAN single point with band energies, 6 runs (60 atoms, 12 k-points): from 9 s (bands at 1 k-point) to 1.7 min (bands at 320 k-points) on 16 vCPUs (AMD EPYC), summing to 5.9 min.", "BoltzTraP2, band interpolation and Boltzmann transport (60 atoms, 16 bands, 199 irreducible k-points): 4 s on 4 vCPUs (AMD EPYC).", "Together these used 95 vCPU-minutes."]}}